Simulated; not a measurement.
{"formula": "LiPdGaO4", "space_group": "Imma", "property": "band gap", "method": {"name": "HSE06, without phonons or spin–orbit coupling, but for the values that name the coupling", "program": "dft", "known_error": "We have no test on such crystals, and in our tests on nine compounds of Pd, Pt or Ir without moments, none an oxide, fluoride or chloride, HSE06 missed the measured gap by 0.3 eV on average, either way."}, "notes": ["If this gap lies between the filled and the empty d levels of Pd, excitations within that shell can absorb light far below it.", "Coordinates of k are in the reciprocal axes of the conventional cell."], "structure": {"cell": {"a": 5.843, "b": 5.982, "c": 8.436}, "sites": [["Li", "4e", 0, 0.25, 0.6392], ["Pd", "4a", 0, 0, 0], ["Ga", "4c", 0.25, 0.25, 0.25], ["O", "8h", 0, 0.0272, 0.2376], ["O", "8i", 0.2284, 0.25, 0.0118]], "relaxed_in": "r²SCAN", "starting_structure": "a guess, made by putting other elements into another crystal's structure, and relaxing or resizing it with learned potentials"}, "values": {"band_gap_eV": 2.82, "gap_type": "indirect", "valence_top_at": "Γ", "conduction_bottom_at": "zone-boundary point k = (0, 0, 1)", "least_direct_gap_eV": 3.41, "least_direct_gap_at": "zone-boundary point k = (0, 0, 1)", "band_gap_with_spin_orbit_eV": 2.83}, "ground_state": {"method": "r²SCAN", "program": "dft", "energy_above_hull_meV_per_atom": 0, "band_gap_eV": 1.62, "magnetic_order": "none"}, "notes_on_the_results": {"notes": ["The gap with spin–orbit coupling is HSE06's, plus the 0.01 eV that the coupling adds to the gap in r²SCAN on this structure."]}, "run_times": {"this_property": ["HSE06 single point with band energies (14 atoms, 4×4×4 k-mesh, bands at 1 k-point): 19 s on 16 vCPUs (Intel Xeon).", "r²SCAN+SOC single point with band energies (14 atoms, 4×4×4 k-mesh, with a search for the band edges over many further k-points): 11 s on 16 vCPUs (Intel Xeon).", "Together these used 8.0 vCPU-minutes.", "Of these, the runs added for a study of the band edges with spin–orbit coupling (methods run: r²SCAN+SOC) used 2.9 vCPU-minutes.", "A calculation may also rest on runs that weren't added for it."]}}